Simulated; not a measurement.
{"formula": "V2CoIrGe2", "space_group": "Pm", "property": "relaxed structure and formation energy", "method": {"name": "r²SCAN", "program": "dft", "known_error": "On alloys and other crystals with few anions or none in our tests, it missed measured formation enthalpies by 0.05 eV per atom and volumes by 1.5% on average. Its competing phases and elements may have used any of our builds. Put on one zero, their energies agreed within 0.13 meV per atom in nine of ten, but about one magnetic run in fifty ended in another state."}, "notes": ["A learned potential took the relaxation's first steps, and DFT finished it. No distortion of lower symmetry was looked for, except any that an order of spins or orbitals brings, so the crystal may be unstable against one.", "The values with spin–orbit coupling rest on a further run, with no atom moved. All the others leave it out.", "The hull is built from a list of measured and predicted phases of these elements, in the same method. Most of those were relaxed by a learned potential and then loosely by DFT, which in a few left the potential's cell as it was.", "In our tests the cohesive energies of 22 transition metals missed by 0.4 eV per atom on average, and a compound carries its elements' errors in proportion.", "A label such as V1 counts that element's sites, in the structure's order.", "Our list of phases has no other structure of this formula, so none was compared.", "r²SCAN puts the magnetic metals Cr, Fe and Co too low in energy beside many of their compounds, so one that has been made can seem unstable, most of all where that element is among its competing phases. In our tests, the formation energies of CoSb, Co₂P, Zr₂Co, HfCo₂, FeGe, FeSi and Cr₃Si lay about 0.1 to 0.2 eV per atom above measured ones, but those of Pt's alloys with Cr or Fe (CrPt₃, FePt, FePt₃ and Fe₃Pt) lay about as far below.", "In an intermetallic compound, boride, carbide or silicide of a transition metal, the gap in r²SCAN can be too wide as well as too narrow."], "caution": "Some of these results are doubtful; see the notes after them.", "values": {"formation_energy_eV_per_atom": -0.442, "energy_above_hull_meV_per_atom": 26, "cohesive_energy_eV_per_atom": 5.27, "band_gap_eV": 0.63, "gap_is_direct": true, "least_direct_gap_eV": 0.63, "density_g_per_cm3": 9.21, "volume_Å3_per_atom": 14.97, "magnetic_order": "none", "formation_energy_with_spin_orbit_eV_per_atom": -0.44, "band_gap_with_spin_orbit_eV": 0.58, "least_direct_gap_with_spin_orbit_eV": 0.58, "dimensions_of_bonding": 3, "is_polar": true, "nearest_neighbours_Å": {"V–Co": 2.33, "Co–Ge": 2.34, "V–Ir": 2.46}, "neighbours": {"V1, V4 and V6": "2 Co at 2.33 to 2.41 Å, 2 Ir at 2.48 to 2.50 Å and 6 Ge at 2.67 to 3.03 Å", "V2": "1 Co at 2.40 Å, 3 Ir (2 at 2.47 and 1 at 2.48 Å) and 6 Ge at 2.74 to 2.97 Å", "V3 and V8": "3 Co at 2.42 to 2.45 Å, 1 Ir at 2.52 to 2.54 Å and 6 Ge at 2.72 to 2.81 Å", "V5": "3 Co (1 at 2.34 and 2 at 2.41 Å), 1 Ir at 2.50 Å and 6 Ge at 2.69 to 2.90 Å", "V7": "4 Ir (3 at 2.46 and 1 at 2.48 Å) and 6 Ge (2 at 2.86, 3 at 2.92 and 1 at 2.95 Å)", "Co1, Co2, Co3 and Co4": "4 V at 2.33 to 2.45 Å and 4 Ge at 2.34 to 2.42 Å", "Ir1, Ir2, Ir3 and Ir4": "4 V at 2.46 to 2.54 Å and 4 Ge at 2.49 to 2.53 Å", "Ge1": "4 Co (1 at 2.39, 2 at 2.41 and 1 at 2.42 Å) and 6 V (1 at 2.75, 3 at 2.76 and 2 at 2.77 Å)", "Ge2, Ge5 and Ge8": "2 Co at 2.38 to 2.40 Å, 2 Ir at 2.49 to 2.53 Å and 6 V at 2.67 to 3.03 Å", "Ge3, Ge4 and Ge6": "1 Co at 2.34 to 2.37 Å, 3 Ir at 2.49 to 2.52 Å and 6 V at 2.74 to 3.00 Å", "Ge7": "3 Co at 2.41 Å, 1 Ir at 2.49 Å and 6 V at 2.72 to 2.90 Å"}, "shortest_distances_of_other_pairs_Å": {"Ge–Ge": 3.81, "V–V": 3.83, "Co–Co": 3.89, "Co–Ir": 3.91, "Ir–Ir": 3.96}, "lowest_mixture_of_other_formulas": [{"formula": "VCoGe", "space_group": "F-43m", "share_of_atoms": 0.5, "formation_energy_eV_per_atom": -0.375, "structure_is_from": "Alexandria"}, {"formula": "VIrGe", "space_group": "F-43m", "share_of_atoms": 0.5, "formation_energy_eV_per_atom": -0.561, "structure_is_from": "Alexandria"}], "energy_above_that_mixture_meV_per_atom": 26}, "structure": {"cell": {"a": 6.925, "b": 3.976, "c": 13.237, "beta": 99.64}, "sites": [["V", "1a", 0, 0, 0], ["V", "1a", 0.2393, 0, 0.7494], ["V", "1a", 0.4861, 0, 0.4845], ["V", "1a", 0.7524, 0, 0.2479], ["V", "1b", 0.2333, 0.5, 0.2461], ["V", "1b", 0.4777, 0.5, 0.9928], ["V", "1b", 0.738, 0.5, 0.7444], ["V", "1b", 0.9878, 0.5, 0.4848], ["Co", "1a", 0.0551, 0, 0.1848], ["Co", "1a", 0.2984, 0, 0.9333], ["Co", "1a", 0.8037, 0, 0.4266], ["Co", "1b", 0.2995, 0.5, 0.4252], ["Ir", "1a", 0.5485, 0, 0.6779], ["Ir", "1b", 0.0507, 0.5, 0.6796], ["Ir", "1b", 0.5531, 0.5, 0.1827], ["Ir", "1b", 0.8024, 0.5, 0.9346], ["Ge", "1a", 0.1166, 0, 0.3681], ["Ge", "1a", 0.3531, 0, 0.1172], ["Ge", "1a", 0.6008, 0, 0.8711], ["Ge", "1a", 0.8597, 0, 0.6062], ["Ge", "1b", 0.1239, 0.5, 0.8731], ["Ge", "1b", 0.358, 0.5, 0.6055], ["Ge", "1b", 0.6174, 0.5, 0.3736], ["Ge", "1b", 0.8795, 0.5, 0.1258]], "relaxed_in": "r²SCAN", "before_relaxation": {"source": "a calculated one from the Open Quantum Materials Database", "space_group": "Pm", "cell": {"a": 6.964, "b": 3.997, "c": 13.312, "beta": 99.62}, "sites": [["V", "1a", 0, 0, 0], ["V", "1a", 0.2402, 0, 0.7496], ["V", "1a", 0.4854, 0, 0.485], ["V", "1a", 0.7509, 0, 0.2482], ["V", "1b", 0.2323, 0.5, 0.2463], ["V", "1b", 0.4788, 0.5, 0.9932], ["V", "1b", 0.7388, 0.5, 0.7447], ["V", "1b", 0.9871, 0.5, 0.4853], ["Co", "1a", 0.0541, 0, 0.1851], ["Co", "1a", 0.2993, 0, 0.9335], ["Co", "1a", 0.8027, 0, 0.4269], ["Co", "1b", 0.2982, 0.5, 0.4256], ["Ir", "1a", 0.5492, 0, 0.6784], ["Ir", "1b", 0.0515, 0.5, 0.6802], ["Ir", "1b", 0.5522, 0.5, 0.183], ["Ir", "1b", 0.8033, 0.5, 0.9348], ["Ge", "1a", 0.1154, 0, 0.3684], ["Ge", "1a", 0.352, 0, 0.1172], ["Ge", "1a", 0.6015, 0, 0.8713], ["Ge", "1a", 0.8602, 0, 0.6065], ["Ge", "1b", 0.1253, 0.5, 0.8734], ["Ge", "1b", 0.3584, 0.5, 0.6058], ["Ge", "1b", 0.6162, 0.5, 0.3742], ["Ge", "1b", 0.8789, 0.5, 0.1261]]}}, "notes_on_the_results": {"notes": ["With a gap as narrow as this crystal's, r²SCAN can put the wrong valley lowest, as it does in Ge.", "The formation energy is relative to bcc V, ferromagnetic fcc Co (lower in r²SCAN than its usual form), fcc Ir and diamond Ge.", "No moments survive from a start with parallel spins.", "The band gap is direct, at Γ."]}, "run_times": {"relaxation_and_ground_state": ["The learned potential PET-OMat, first guess at the structure, which DFT may not use (24 atoms): 11 s on 4 vCPUs (AMD EPYC).", "r²SCAN single point, 3 runs (24 atoms): from 25 s (120 k-points) to 36 s (144 k-points) on 16 vCPUs (AMD EPYC), summing to 92 s.", "r²SCAN single point (24 atoms, 40 k-points): 44 s on 4 vCPUs (AMD EPYC).", "r²SCAN relaxation (24 atoms, 60 k-points, 5 steps): 30 s on 16 vCPUs (AMD EPYC).", "r²SCAN single point with band energies, 2 runs (24 atoms, 70 k-points): 26 s (bands at 22 k-points) and 61 s (bands at 131 k-points) on 16 vCPUs (AMD EPYC).", "r²SCAN+SOC single point with band energies (24 atoms, 40 k-points, bands at 12 k-points): 65 s on 16 vCPUs (AMD EPYC).", "Together these used 77 vCPU-minutes."]}}